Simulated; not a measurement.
{"formula": "K6U5V2O23", "space_group": "P2_1/c", "property": "band gap", "method": {"name": "HSE06, without phonons or spin–orbit coupling, but for the values that name the coupling", "program": "dft", "known_error": ""}, "notes": ["Coordinates of k are in the reciprocal axes of the conventional cell."], "caution": "The crystal's structure or ground state is in some doubt; see the notes after the results.", "structure": {"cell": {"a": 6.925, "b": 24.892, "c": 7.17, "beta": 99.08}, "sites": [["K", "4e", 0.2844, 0.2035, 0.7264], ["K", "4e", 0.3678, 0.1134, 0.2304], ["K", "4e", 0.454, 0.0386, 0.7342], ["U", "2a", 0, 0, 0], ["U", "4e", 0.0923, 0.5816, 0.0147], ["U", "4e", 0.1555, 0.6425, 0.5293], ["V", "4e", 0.2865, 0.7032, 0.0468], ["O", "2c", 0, 0, 0.5], ["O", "4e", 0.0618, 0.5712, 0.3266], ["O", "4e", 0.0978, 0.5679, 0.7], ["O", "4e", 0.103, 0.1608, 0.9982], ["O", "4e", 0.1617, 0.1071, 0.5348], ["O", "4e", 0.191, 0.7342, 0.5386], ["O", "4e", 0.1898, 0.664, 0.8522], ["O", "4e", 0.21, 0.6623, 0.218], ["O", "4e", 0.2595, 0.0215, 0.0258], ["O", "4e", 0.351, 0.5592, 0.0611], ["O", "4e", 0.4196, 0.6285, 0.5698], ["O", "4e", 0.4712, 0.2069, 0.4245]], "relaxed_in": "r²SCAN", "starting_structure": "a measured one from the Crystallography Open Database"}, "values": {"band_gap_eV": 3.78, "gap_type": "direct", "valence_top_at": "zone-boundary point k = (0, 0.5, 0)", "conduction_bottom_at": "zone-boundary point k = (0, 0.5, 0)", "least_direct_gap_eV": 3.78, "band_gap_with_spin_orbit_eV": 3.41}, "ground_state": {"method": "r²SCAN", "program": "dft", "energy_above_hull_meV_per_atom": 0, "band_gap_eV": 2.13, "band_gap_with_spin_orbit_eV": 1.77, "magnetic_order": "none"}, "notes_on_the_results": {"notes": ["The valence bands are as high at Γ, to within 0.01 eV.", "The conduction bands are as low at the zone-boundary point k = (0.5, 0.5, 0), to within 0.01 eV.", "A uranyl group also absorbs light from about 2.5 eV (Skrodzki et al., 2018, Sci. Rep. 8, 11629), by an excitation within the group, which a band gap leaves out.", "HSE06 with spin–orbit coupling gave no result. By the plan of the DFT code, the quick way to the hybrid's levels with spin–orbit coupling needs more memory than this cell's run had here, and no run with more gave a result. Another build or program may need far less.", "The gap with spin–orbit coupling is HSE06's, less the 0.37 eV that the coupling takes from the gap in r²SCAN on this structure.", "The remaining notes are on the crystal's structure and ground state.", "The ground state's band edges weren't searched for again with spin–orbit coupling, so its gap with that may be too wide."]}, "run_times": {"this_property": ["HSE06 single point with band energies, 2 runs (72 atoms, 6 k-points): 18 min (bands at 3 k-points) and 19 min (bands at 6 k-points) on 32 vCPUs (Intel Xeon).", "The DFT code, check of an input that wasn't run, unfinished: 88 s on 32 vCPUs (Intel Xeon).", "r²SCAN+SOC single point with band energies (72 atoms, 12 k-points, with a search for the band edges over many further k-points): 2.4 min on 16 vCPUs (Intel Xeon).", "Together these used 21 vCPU-hours.", "Of these, the runs added for a study of the band edges with spin–orbit coupling (methods run: r²SCAN+SOC) used 38 vCPU-minutes.", "A calculation may also rest on runs that weren't added for it."]}}